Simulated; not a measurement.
{"formula": "CuHPO3·2H2O", "space_group": "P2_1/c", "property": "magnetic ground state among collinear orders", "method": {"name": "r²SCAN+rVV10", "program": "dft", "known_error": "On insulators without a U in our tests, it told rightly whether a magnet has a net moment or is an antiferromagnet in 124 of 135, missed measured ordered moments by 0.4 μB on average, and gave an order to 9 of 22 that really have none. Its competing phases and elements may have used any of our builds. Put on one zero, their energies agreed within 0.13 meV per atom in nine of ten, but about one magnetic run in fifty ended in another state."}, "notes": ["The moments are spins alone, and a site's is that within a sphere whose radius is about 0.4 of its atom's shortest bond.", "A label such as O1 counts that element's sites, in the structure's order.", "r²SCAN binds monovalent Cu in oxides too weakly against divalent Cu and the metal, by about 0.1 eV for each Cu atom in our test against measurement. So it makes Cu₂O unstable against CuO and Cu, though the real one is stable.", "Without a U, the gap in r²SCAN+rVV10 of a compound with moments on an open d shell can be several times too narrow."], "caution": "Some of these results are doubtful; see the notes after them.", "structure": {"cell": {"a": 7.062, "b": 7.198, "c": 8.766, "beta": 110.49}, "sites": [["Cu", "4e", 0.2276, 0.0314, 0.0844], ["H", "4e", 0.1275, 0.5541, 0.9271], ["H", "4e", 0.284, 0.2491, 0.3812], ["H", "4e", 0.3607, 0.5549, 0.2553], ["H", "4e", 0.4182, 0.0816, 0.6413], ["H", "4e", 0.5025, 0.1982, 0.01], ["P", "4e", 0.0859, 0.7126, 0.828], ["O", "4e", 0.0996, 0.6631, 0.6631], ["O", "4e", 0.1303, 0.2255, 0.1963], ["O", "4e", 0.2462, 0.6393, 0.4131], ["O", "4e", 0.3616, 0.2274, -0.0012], ["O", "4e", 0.4685, 0.5236, 0.2147]], "relaxed_in": "r²SCAN+rVV10", "starting_structure": "a measured one from the Crystallography Open Database"}, "values": {"magnetic_order": "antiferromagnetic", "kind_of_order_is_decided_in_this_method": true, "net_moment_μB_per_formula_unit": 0.0, "site_moments_μB": {"Cu": [0.73, -0.73], "O1": [0.06, -0.06], "O2": [0.04, -0.04], "O3": [0.05, -0.05]}, "list_of_orders": [{"order": "spins opposed in all of the Cu–Cu pairs at 3.06 Å, none at 4.60 Å and none at 5.33 Å", "energy_meV_per_magnetic_atom": -3.8}, {"order": "the ground state's order (spins opposed in all of the Cu–Cu pairs at 3.06 Å, all at 4.60 Å and all at 5.33 Å)", "energy_meV_per_magnetic_atom": -3.7}, {"order": "spins opposed in none of the Cu–Cu pairs at 3.06 Å, none at 4.60 Å and all at 5.33 Å", "energy_meV_per_magnetic_atom": -3.2}, {"order": "spins opposed in none of the Cu–Cu pairs at 3.06 Å, all at 4.60 Å and none at 5.33 Å", "energy_meV_per_magnetic_atom": -3.1}, {"order": "parallel spins", "energy_meV_per_magnetic_atom": 0}]}, "ground_state": {"method": "r²SCAN+rVV10", "program": "dft", "energy_above_hull_meV_per_atom": 117}, "notes_on_the_results": {"notes": ["By their coarse meshes of k-points, the list's energies can be several meV off.", "Spins are opposed in all of the Cu–Cu pairs at 3.07 Å. The spins form alternating (100) layers, 3.0 to 3.6 Å apart.", "This is the lowest state found from 14 collinear starts. The list's distances and energies, per Cu, are from rougher runs with fewer k-points, on the structure relaxed from parallel spins. With the two compared states relaxed and with the full k-points, this state lies 3.8 meV per Cu below parallel spins. The order that is lowest in the list has no final run to set against this one, so the pattern of the opposed spins is in doubt. The list leaves out further states, from −2.2 up."]}}